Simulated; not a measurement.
{"formula": "BaZnInSn2", "space_group": "I-4m2", "property": "electric field gradients and quadrupole couplings", "method": {"name": "r²SCAN", "program": "dft", "known_error": "In our tests on 74 crystals, 83 quadrupole couplings of various elements lay typically 10% from the measured ones, and within 25% four times in five, though small ones can be far off."}, "notes": ["The gradients are for atoms at rest. Vzz is the tensor's principal value of largest size. A coupling is the size of eQVzz/h, for the isotope's tabulated quadrupole moment Q (Stone, IAEA, INDC(NDS)-0833, 2021).", "Spin–orbit coupling is left out, which can move the gradients at and beside In and Sn. In our tests it moved some heavy elements' by next to nothing, and Bi's in Bi₂Se₃ by over half.", "The remaining notes are on the crystal's structure and ground state.", "r²SCAN puts grey tin, the reference for Sn, about 0.1 eV per atom too far below white tin, the metal (against the real difference in Mehl et al., arXiv:2010.07168). So a metal's formation energy can be about 0.1 eV too high for each Sn atom, as our fit to measured intermetallics also finds, with a wide scatter. That changes its energy above the hull only where elemental Sn is a competing phase."], "caution": "Some of these results are doubtful; see the notes after them.", "structure": {"cell": {"a": 5.125, "c": 11.092}, "sites": [["Ba", "2a", 0, 0, 0], ["Zn", "2c", 0, 0.5, 0.25], ["In", "2d", 0, 0.5, 0.75], ["Sn", "4e", 0, 0, 0.3704]], "relaxed_in": "r²SCAN", "starting_structure": "a calculated one from the Alexandria database"}, "values": {"sites": {"Ba": {"Vzz_1e21_V_per_m2": 1.49, "asymmetry": 0.0, "isotope": "137Ba", "quadrupole_coupling_size_MHz": 8.48, "highest_NQR_line_MHz": 4.24}, "Zn": {"Vzz_1e21_V_per_m2": -0.91, "asymmetry": 0.0, "isotope": "67Zn", "quadrupole_coupling_size_MHz": 2.68, "highest_NQR_line_MHz": 0.803}, "In": {"Vzz_1e21_V_per_m2": -7.39, "asymmetry": 0.0, "Vzz_axis": "along c", "isotope": "115In", "quadrupole_coupling_size_MHz": 138, "highest_NQR_line_MHz": 23.0}, "Sn": {"Vzz_1e21_V_per_m2": -6.49, "asymmetry": 0.99}}}, "ground_state": {"method": "r²SCAN", "program": "dft", "energy_above_hull_meV_per_atom": 68, "magnetic_order": "none"}, "notes_on_the_results": {"notes": ["By Löwdin's projections, In's p orbital along the axis of Vzz holds 0.76 electrons, and the two across it 0.67 each on average. These counts move charge from anions to cations, so they compare only between sites with like neighbours, and to about 0.03 electron. In our tests an imbalance of under 0.2 electron followed the gradient poorly.", "At Ba, Zn and Sn, a coarser mesh of k-points may change the gradient by up to a quarter, or by 0.04 × 10²¹ V/m² where it is small.", "Where the asymmetry is near 1, Vzz's sign and axis say little."]}, "run_times": {"this_property": ["r²SCAN single point with electric field gradients (5 atoms, 3,200 k-points): 20 s on 16 vCPUs (Intel Xeon).", "r²SCAN single point with electric field gradients (5 atoms, 1,600 k-points): 49 s on 4 vCPUs (Intel Xeon).", "r²SCAN single point (5 atoms, 600 k-points): 19 s on 4 vCPUs (Intel Xeon).", "Together these used 9.9 vCPU-minutes."]}}